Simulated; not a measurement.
{"material": "amorphous Sc₀.₈Hf₀.₂O₁.₆ on GaN", "family": "amorphous insulators on GaN and silicon carbide", "design": {"channel": "GaN", "host": "Sc", "guest": "Hf", "share": 0.2, "nitrogen": 0}, "what": "one periodic stack of amorphous Sc₀.₈Hf₀.₂O₁.₆ and GaN(0001), with two interfaces", "formula": "Ga120Hf8Sc32H18N120O73", "method": "Quenched from the melt with the learned potential PET-MAD, and partly relaxed in r²SCAN with the channel's inner planes held. The barriers use this stack's line-up, HSE06 edges for the channel, and dielectric-dependent PBE0 edges for the vibrating glass. The channel is two mirrored halves, whose backs are capped with hydrogen and face each other across a gap.", "check_against_measurements": {"summary": "Barriers for holes were compared with 18 photoemission values from three groups, mostly of simple oxides on GaN. A change of insulator within one group's values was 0.63 eV off, against 1.03 eV for predicting no change, but among the metal oxides alone it was hardly better than predicting no change. Barriers for electrons failed the same check (1.6 eV off, no better than no change), and oxynitrides, the interface's own dipole and the other properties are unchecked.", "properties": {"barrier for holes": {"bar": "missed, with an error in a change of 0.63 eV, where 0.5 was allowed and predicting no change gives 1.03", "least_change_taken_as_resolved": "0.65 eV"}}, "failed": {"barrier for electrons": "an error in a change of 1.63 eV, against a bar of 0.50 and 1.60 for predicting no change"}}, "known_limit": "Against 12 measured cases on GaN and SiC, ten of this method's conduction edges were within about 0.8 eV, as often high as low. MgO's was about 3 eV too low, and that of an oxide of Al and Ti 1.5 eV too high. So a change in the barrier for electrons between insulators was no better than predicting none.", "caveats": ["By our own rule, a cell is partly crystallised if its cations' strongest Bragg peak is over half a perfect crystal's. Glassy ones have 0.15 to 0.4 of it, and some lie between.", "The hybrid's gaps of these glasses can miss those of real films by about 2 eV either way. Silica's is 9.9 eV against a measured 8.9 (Afanas'ev and Stesmans, 2000), and MgO's barriers on GaN are 2.3 eV for holes and 0.1 for electrons, against a measured 1.2 and 2.8 (Supardan and colleagues, 2019)."], "quench_ps": 13.8, "partly_crystallised": false, "strongest_bragg_peak_of_the_cations": 0.431, "barriers_ev": {"electrons": 1.894, "holes": 0.928}, "r2scan_gap_at_one_k_point_ev": 2.406, "largest_force_left_ev_angstrom": 0.092, "structure_from_learned_potential": {"lattice_angstrom": [[9.567, 5.524, 0.0], [-9.567, 5.524, 0.0], [0.0, 0.0, 44.454]], "sites_fractional": [["Ga", 0.0026, 0.4998, 0.6306], ["Ga", 0.1683, 0.8322, 0.6313], ["Ga", 0.0041, 0.0003, 0.6312], ["Ga", 0.1674, 0.3323, 0.6322], ["Ga", 0.3348, 0.666, 0.6312], ["Ga", 0.334, 0.167, 0.6301], ["Ga", 0.5009, 0.5005, 0.6309], ["Ga", 0.6708, 0.8348, 0.6305], ["Ga", 0.5011, 0.9993, 0.631], ["Ga", 0.6692, 0.3343, 0.6301], ["Ga", 0.8353, 0.6653, 0.6316], ["Ga", 0.8369, 0.1655, 0.6308], ["N", 0.1695, 0.6668, 0.6166], ["N", 0.3346, 0.9992, 0.6167], ["N", 0.1685, 0.1672, 0.6165], ["N", 0.3352, 0.5008, 0.6167], ["N", 0.5021, 0.8331, 0.6172], ["N", 0.5022, 0.3345, 0.6166], ["N", 0.6688, 0.6669, 0.617], ["N", 0.8361, 0.9993, 0.6161], ["N", 0.6681, 0.166, 0.617], ["N", 0.8356, 0.4998, 0.6163], ["N", 0.0018, 0.8315, 0.6173], ["N", 0.0011, 0.333, 0.6169], ["Ga", 0.1672, 0.6668, 0.5727], ["Ga", 0.3334, 0.9997, 0.5727], ["Ga", 0.1667, 0.167, 0.5728], ["Ga", 0.3334, 0.5, 0.5729], ["Ga", 0.5002, 0.8331, 0.5729], ["Ga", 0.5003, 0.3337, 0.5726], ["Ga", 0.667, 0.6666, 0.5729], ["Ga", 0.8337, 0.9999, 0.5726], ["Ga", 0.667, 0.1665, 0.5728], ["Ga", 0.8338, 0.5002, 0.5726], ["Ga", 0.0002, 0.8331, 0.5731], ["Ga", 0.0004, 0.3333, 0.5729], ["N", 0.0, 0.5, 0.5583], ["N", 0.1667, 0.8333, 0.5583], ["N", 0.0, 0.0, 0.5583], ["N", 0.1667, 0.3333, 0.5583], ["N", 0.3333, 0.6667, 0.5583], ["N", 0.3333, 0.1667, 0.5583], ["N", 0.5, 0.5, 0.5583], ["N", 0.6667, 0.8333, 0.5583], ["N", 0.5, 0.0, 0.5583], ["N", 0.6667, 0.3333, 0.5583], ["N", 0.8333, 0.6667, 0.5583], ["N", 0.8333, 0.1667, 0.5583], ["Ga", 0.0, 0.5, 0.5143], ["Ga", 0.1667, 0.8333, 0.5143], ["Ga", 0.0, 0.0, 0.5143], ["Ga", 0.1667, 0.3333, 0.5143], ["Ga", 0.3333, 0.6667, 0.5143], ["Ga", 0.3333, 0.1667, 0.5143], ["Ga", 0.5, 0.5, 0.5143], ["Ga", 0.6667, 0.8333, 0.5143], ["Ga", 0.5, 0.0, 0.5143], ["Ga", 0.6667, 0.3333, 0.5143], ["Ga", 0.8333, 0.6667, 0.5143], ["Ga", 0.8333, 0.1667, 0.5143], ["N", 0.1667, 0.6667, 0.4999], ["N", 0.3333, 1.0, 0.4999], ["N", 0.1667, 0.1667, 0.4999], ["N", 0.3333, 0.5, 0.4999], ["N", 0.5, 0.8333, 0.4999], ["N", 0.5, 0.3333, 0.4999], ["N", 0.6667, 0.6667, 0.4999], ["N", 0.8333, 1.0, 0.4999], ["N", 0.6667, 0.1667, 0.4999], ["N", 0.8333, 0.5, 0.4999], ["N", 0.0, 0.8333, 0.4999], ["N", 1.0, 0.3333, 0.4999], ["Ga", 0.1667, 0.6667, 0.4559], ["Ga", 0.3333, 1.0, 0.4559], ["Ga", 0.1667, 0.1667, 0.4559], ["Ga", 0.3333, 0.5, 0.4559], ["Ga", 0.5, 0.8333, 0.4559], ["Ga", 0.5, 0.3333, 0.4559], ["Ga", 0.6667, 0.6667, 0.4559], ["Ga", 0.8333, 1.0, 0.4559], ["Ga", 0.6667, 0.1667, 0.4559], ["Ga", 0.8333, 0.5, 0.4559], ["Ga", 0.0, 0.8333, 0.4559], ["Ga", 1.0, 0.3333, 0.4559], ["N", 0.0, 0.5, 0.4415], ["N", 0.1667, 0.8333, 0.4415], ["N", 0.0, 0.0, 0.4415], ["N", 0.1667, 0.3333, 0.4415], ["N", 0.3333, 0.6667, 0.4415], ["N", 0.3333, 0.1667, 0.4415], ["N", 0.5, 0.5, 0.4415], ["N", 0.6667, 0.8333, 0.4415], ["N", 0.5, 0.0, 0.4415], ["N", 0.6667, 0.3333, 0.4415], ["N", 0.8333, 0.6667, 0.4415], ["N", 0.8333, 0.1667, 0.4415], ["Ga", 0.0, 0.5, 0.3975], ["Ga", 0.1667, 0.8333, 0.3975], ["Ga", 0.0, 0.0, 0.3975], ["Ga", 0.1667, 0.3333, 0.3975], ["Ga", 0.3333, 0.6667, 0.3975], ["Ga", 0.3333, 0.1667, 0.3975], ["Ga", 0.5, 0.5, 0.3975], ["Ga", 0.6667, 0.8333, 0.3975], ["Ga", 0.5, 0.0, 0.3975], ["Ga", 0.6667, 0.3333, 0.3975], ["Ga", 0.8333, 0.6667, 0.3975], ["Ga", 0.8333, 0.1667, 0.3975], ["N", 0.1667, 0.6667, 0.3831], ["N", 0.3333, 1.0, 0.3831], ["N", 0.1667, 0.1667, 0.3831], ["N", 0.3333, 0.5, 0.3831], ["N", 0.5, 0.8333, 0.3831], ["N", 0.5, 0.3333, 0.3831], ["N", 0.6667, 0.6667, 0.3831], ["N", 0.8333, 1.0, 0.3831], ["N", 0.6667, 0.1667, 0.3831], ["N", 0.8333, 0.5, 0.3831], ["N", 0.0, 0.8333, 0.3831], ["N", 1.0, 0.3333, 0.3831], ["H", 0.3333, 1.0, 0.3601], ["H", 0.1667, 0.1667, 0.3601], ["H", 0.3333, 0.5, 0.3601], ["H", 0.5, 0.8333, 0.3601], ["H", 0.6667, 0.6667, 0.3601], ["H", 0.6667, 0.1667, 0.3601], ["H", 0.8333, 0.5, 0.3601], ["H", 0.0, 0.8333, 0.3601], ["H", 1.0, 0.3333, 0.3601], ["Ga", 0.9969, 0.4972, 0.0024], ["Ga", 0.1652, 0.8308, 0.0009], ["Ga", 0.9991, 0.9984, 0.9996], ["Ga", 0.1663, 0.3292, 0.0008], ["Ga", 0.3299, 0.6617, 0.0001], ["Ga", 0.3371, 0.1636, 0.9995], ["Ga", 0.5014, 0.4973, 0.0009], ["Ga", 0.6664, 0.8327, 0.9994], ["Ga", 0.497, 0.9945, 0.9991], ["Ga", 0.6677, 0.3318, 0.9996], ["Ga", 0.8324, 0.6649, 0.001], ["Ga", 0.8331, 0.1652, 0.9989], ["N", 0.1659, 0.6648, 0.0148], ["N", 0.3324, 0.9966, 0.0145], ["N", 0.1688, 0.1628, 0.0141], ["N", 0.3332, 0.4974, 0.0145], ["N", 0.4977, 0.8286, 0.0139], ["N", 0.5008, 0.3301, 0.0143], ["N", 0.6657, 0.6665, 0.0148], ["N", 0.8329, 0.9993, 0.0138], ["N", 0.6647, 0.1624, 0.0134], ["N", 0.8303, 0.4979, 0.0153], ["N", 0.9999, 0.8327, 0.0147], ["N", 0.9996, 0.3299, 0.0145], ["Ga", 0.1671, 0.6669, 0.0588], ["Ga", 0.3335, 0.9999, 0.0583], ["Ga", 0.1672, 0.1659, 0.0582], ["Ga", 0.3335, 0.5, 0.0584], ["Ga", 0.4999, 0.8329, 0.058], ["Ga", 0.5002, 0.3327, 0.0584], ["Ga", 0.6666, 0.6671, 0.0585], ["Ga", 0.8333, 1.0, 0.058], ["Ga", 0.6664, 0.166, 0.0578], ["Ga", 0.8324, 0.4998, 0.0589], ["Ga", 0.0002, 0.8336, 0.0585], ["Ga", 0.9999, 0.3323, 0.0585], ["N", 0.0, 0.5, 0.0728], ["N", 0.1667, 0.8333, 0.0728], ["N", 0.0, 0.0, 0.0728], ["N", 0.1667, 0.3333, 0.0728], ["N", 0.3333, 0.6667, 0.0728], ["N", 0.3333, 0.1667, 0.0728], ["N", 0.5, 0.5, 0.0728], ["N", 0.6667, 0.8333, 0.0728], ["N", 0.5, 0.0, 0.0728], ["N", 0.6667, 0.3333, 0.0728], ["N", 0.8333, 0.6667, 0.0728], ["N", 0.8333, 0.1667, 0.0728], ["Ga", 0.0, 0.5, 0.1168], ["Ga", 0.1667, 0.8333, 0.1168], ["Ga", 0.0, 0.0, 0.1168], ["Ga", 0.1667, 0.3333, 0.1168], ["Ga", 0.3333, 0.6667, 0.1168], ["Ga", 0.3333, 0.1667, 0.1168], ["Ga", 0.5, 0.5, 0.1168], ["Ga", 0.6667, 0.8333, 0.1168], ["Ga", 0.5, 0.0, 0.1168], ["Ga", 0.6667, 0.3333, 0.1168], ["Ga", 0.8333, 0.6667, 0.1168], ["Ga", 0.8333, 0.1667, 0.1168], ["N", 0.1667, 0.6667, 0.1312], ["N", 0.3333, 1.0, 0.1312], ["N", 0.1667, 0.1667, 0.1312], ["N", 0.3333, 0.5, 0.1312], ["N", 0.5, 0.8333, 0.1312], ["N", 0.5, 0.3333, 0.1312], ["N", 0.6667, 0.6667, 0.1312], ["N", 0.8333, 1.0, 0.1312], ["N", 0.6667, 0.1667, 0.1312], ["N", 0.8333, 0.5, 0.1312], ["N", 0.0, 0.8333, 0.1312], ["N", 1.0, 0.3333, 0.1312], ["Ga", 0.1667, 0.6667, 0.1753], ["Ga", 0.3333, 1.0, 0.1753], ["Ga", 0.1667, 0.1667, 0.1753], ["Ga", 0.3333, 0.5, 0.1753], ["Ga", 0.5, 0.8333, 0.1753], ["Ga", 0.5, 0.3333, 0.1753], ["Ga", 0.6667, 0.6667, 0.1753], ["Ga", 0.8333, 1.0, 0.1753], ["Ga", 0.6667, 0.1667, 0.1753], ["Ga", 0.8333, 0.5, 0.1753], ["Ga", 0.0, 0.8333, 0.1753], ["Ga", 1.0, 0.3333, 0.1753], ["N", 0.0, 0.5, 0.1897], ["N", 0.1667, 0.8333, 0.1897], ["N", 0.0, 0.0, 0.1897], ["N", 0.1667, 0.3333, 0.1897], ["N", 0.3333, 0.6667, 0.1897], ["N", 0.3333, 0.1667, 0.1897], ["N", 0.5, 0.5, 0.1897], ["N", 0.6667, 0.8333, 0.1897], ["N", 0.5, 0.0, 0.1897], ["N", 0.6667, 0.3333, 0.1897], ["N", 0.8333, 0.6667, 0.1897], ["N", 0.8333, 0.1667, 0.1897], ["Ga", 0.0, 0.5, 0.2337], ["Ga", 0.1667, 0.8333, 0.2337], ["Ga", 0.0, 0.0, 0.2337], ["Ga", 0.1667, 0.3333, 0.2337], ["Ga", 0.3333, 0.6667, 0.2337], ["Ga", 0.3333, 0.1667, 0.2337], ["Ga", 0.5, 0.5, 0.2337], ["Ga", 0.6667, 0.8333, 0.2337], ["Ga", 0.5, 0.0, 0.2337], ["Ga", 0.6667, 0.3333, 0.2337], ["Ga", 0.8333, 0.6667, 0.2337], ["Ga", 0.8333, 0.1667, 0.2337], ["N", 0.1667, 0.6667, 0.2481], ["N", 0.3333, 1.0, 0.2481], ["N", 0.1667, 0.1667, 0.2481], ["N", 0.3333, 0.5, 0.2481], ["N", 0.5, 0.8333, 0.2481], ["N", 0.5, 0.3333, 0.2481], ["N", 0.6667, 0.6667, 0.2481], ["N", 0.8333, 1.0, 0.2481], ["N", 0.6667, 0.1667, 0.2481], ["N", 0.8333, 0.5, 0.2481], ["N", 0.0, 0.8333, 0.2481], ["N", 1.0, 0.3333, 0.2481], ["H", 0.3333, 1.0, 0.271], ["H", 0.1667, 0.1667, 0.271], ["H", 0.3333, 0.5, 0.271], ["H", 0.5, 0.8333, 0.271], ["H", 0.6667, 0.6667, 0.271], ["H", 0.6667, 0.1667, 0.271], ["H", 0.8333, 0.5, 0.271], ["H", 0.0, 0.8333, 0.271], ["H", 1.0, 0.3333, 0.271], ["O", 0.309, 0.6401, 0.9576], ["O", 0.7135, 0.3272, 0.901], ["Sc", 0.0728, 0.0327, 0.8711], ["Hf", 0.1627, 0.6674, 0.6992], ["O", 0.4934, 0.652, 0.9126], ["O", 0.5145, 0.3558, 0.7798], ["Sc", 0.5237, 0.585, 0.8157], ["Sc", 0.0201, 0.493, 0.7604], ["Sc", 0.6342, 0.0361, 0.8104], ["Sc", 0.6792, 0.6708, 0.6976], ["Hf", 0.8531, 0.3419, 0.9316], ["O", 0.2497, 0.447, 0.8915], ["Sc", 0.5096, 0.5094, 0.7542], ["O", 0.4545, 0.8639, 0.7878], ["O", 0.5218, 0.9552, 0.8474], ["O", 0.6638, 0.8393, 0.9572], ["O", 0.5089, 0.4982, 0.9592], ["O", 0.9686, 0.8472, 0.8514], ["O", 0.1553, 0.8231, 0.9583], ["O", 0.187, 0.7737, 0.8413], ["O", 0.465, 0.9625, 0.9583], ["Sc", 0.4924, 0.8228, 0.9305], ["O", 0.3516, 0.1669, 0.6714], ["O", 0.6688, 0.6657, 0.7815], ["Hf", 0.5509, 0.3243, 0.9232], ["Hf", 0.0521, 0.3178, 0.8782], ["Sc", 0.3162, 0.4851, 0.6975], ["O", 0.0035, 0.0062, 0.9576], ["O", 0.8406, 0.4591, 0.7826], ["O", 0.3757, 0.3347, 0.9109], ["O", 0.6818, 0.0108, 0.721], ["O", 0.3541, 0.3508, 0.7246], ["O", 0.1834, 0.3227, 0.9594], ["Sc", 0.0101, 0.1441, 0.802], ["Sc", 0.1837, 0.1665, 0.9353], ["Sc", 0.5135, 0.8364, 0.6996], ["O", 0.5014, 0.4989, 0.6733], ["O", 0.3497, 0.8383, 0.725], ["O", 0.7896, 0.012, 0.788], ["Sc", 0.6689, 0.3423, 0.759], ["Sc", 0.6752, 0.1675, 0.6955], ["Hf", 0.453, 0.5106, 0.8766], ["O", 0.3912, 0.5497, 0.7807], ["O", 0.68, 0.3353, 0.9579], ["O", 0.7313, 0.2071, 0.8379], ["O", 0.8567, 0.2074, 0.8985], ["O", 0.5037, 0.9961, 0.6736], ["O", 0.4295, 0.3953, 0.8392], ["Sc", 0.1347, 0.907, 0.8177], ["Sc", 0.3533, 0.2287, 0.8099], ["O", 0.9921, 0.6888, 0.9043], ["O", 0.2455, 0.029, 0.734], ["Sc", 0.4948, 0.3271, 0.6963], ["O", 0.6747, 0.8338, 0.6734], ["O", 0.8383, 0.1763, 0.9569], ["O", 0.0423, 0.1463, 0.9045], ["O", 0.8162, 0.6429, 0.673], ["Sc", 0.8405, 0.5013, 0.6984], ["Sc", 0.3277, 0.0057, 0.6964], ["O", 0.66, 0.4878, 0.7237], ["Sc", 0.4148, 0.0114, 0.7601], ["O", 0.6296, 0.148, 0.7741], ["O", 0.5019, 0.6623, 0.7224], ["O", 0.179, 0.3486, 0.6722], ["Sc", 0.8323, 0.0316, 0.9254], ["Sc", 0.8183, 0.8508, 0.77], ["Sc", 0.138, 0.6453, 0.9352], ["O", 0.8303, 0.6843, 0.9601], ["O", 0.0074, 0.5255, 0.672], ["O", 0.9991, 0.002, 0.6719], ["Sc", 0.9888, 0.829, 0.9344], ["Sc", 0.6679, 0.6709, 0.936], ["O", 0.8723, 0.5512, 0.85], ["O", 0.9616, 0.297, 0.7837], ["O", 0.3505, 0.1533, 0.9569], ["O", 0.4115, 0.6351, 0.8448], ["Sc", 0.0598, 0.6153, 0.8684], ["O", 0.0356, 0.4742, 0.9065], ["O", 0.9772, 0.1237, 0.7342], ["O", 0.3368, 0.6708, 0.674], ["O", 0.1736, 0.6357, 0.7831], ["O", 0.0014, 0.6185, 0.7264], ["O", 0.4731, 0.1279, 0.9032], ["O", 0.81, 0.8321, 0.7244], ["O", 0.644, 0.9711, 0.9066], ["Sc", 0.3336, 0.4834, 0.9368], ["O", 0.0013, 0.9462, 0.7904], ["O", 0.6737, 0.3341, 0.6727], ["O", 0.6499, 0.649, 0.8527], ["O", 0.9849, 0.4975, 0.9613], ["O", 0.326, 0.0353, 0.795], ["Hf", 0.8197, 0.678, 0.8729], ["O", 0.1644, 0.9935, 0.9106], ["Sc", 0.3653, 0.7798, 0.8306], ["Sc", 0.185, 0.1667, 0.7412], ["Hf", 0.8643, 0.0082, 0.6982], ["O", 0.8332, 0.8253, 0.9077], ["O", 0.1991, 0.5387, 0.7273], ["Sc", 0.3414, 0.6797, 0.7612], ["O", 0.2031, 0.2245, 0.7838], ["O", 0.2176, 0.0828, 0.841], ["O", 0.5141, 0.1714, 0.7215], ["O", 0.0409, 0.4423, 0.8464], ["O", 0.825, 0.1452, 0.6722], ["O", 0.6405, 0.5231, 0.9026], ["O", 0.306, 0.8012, 0.911], ["Hf", 0.3286, 0.9795, 0.929], ["Sc", 0.868, 0.3937, 0.8229], ["O", 0.8117, 0.3197, 0.7272], ["Sc", 0.6425, 0.1206, 0.8795], ["Sc", 0.8182, 0.1608, 0.7544], ["O", 0.023, 0.1696, 0.8461], ["O", 0.187, 0.8332, 0.6732]]}, "structure_after_r2scan": {"lattice_angstrom": [[9.567, 5.524, 0.0], [-9.567, 5.524, 0.0], [0.0, 0.0, 44.454]], "sites_fractional": [["Ga", 0.0037, 0.5004, 0.6308], ["Ga", 0.1693, 0.8323, 0.6315], ["Ga", 0.0049, 0.0003, 0.631], ["Ga", 0.1683, 0.3324, 0.6323], ["Ga", 0.3358, 0.6659, 0.6313], ["Ga", 0.3351, 0.167, 0.6302], ["Ga", 0.5017, 0.5004, 0.6311], ["Ga", 0.6717, 0.8345, 0.6305], ["Ga", 0.5019, 0.9993, 0.631], ["Ga", 0.6704, 0.3344, 0.6303], ["Ga", 0.8362, 0.665, 0.6317], ["Ga", 0.8377, 0.1653, 0.6308], ["N", 0.1707, 0.6671, 0.6167], ["N", 0.3355, 0.9992, 0.6167], ["N", 0.1698, 0.1675, 0.6165], ["N", 0.3362, 0.5009, 0.6168], ["N", 0.503, 0.833, 0.6172], ["N", 0.5034, 0.3347, 0.6167], ["N", 0.6697, 0.6666, 0.617], ["N", 0.8368, 0.9991, 0.6161], ["N", 0.669, 0.1661, 0.617], ["N", 0.8367, 0.4999, 0.6164], ["N", 0.0028, 0.8313, 0.6173], ["N", 0.002, 0.3334, 0.617], ["Ga", 0.1673, 0.6669, 0.5729], ["Ga", 0.3335, 0.9997, 0.5729], ["Ga", 0.1669, 0.1671, 0.5729], ["Ga", 0.3335, 0.5, 0.5731], ["Ga", 0.5002, 0.8331, 0.573], ["Ga", 0.5004, 0.3338, 0.5728], ["Ga", 0.6671, 0.6666, 0.573], ["Ga", 0.8338, 1.0, 0.5726], ["Ga", 0.667, 0.1665, 0.5729], ["Ga", 0.834, 0.5003, 0.5728], ["Ga", 0.0003, 0.833, 0.5732], ["Ga", 0.0005, 0.3335, 0.5731], ["N", 0.0, 0.5, 0.5583], ["N", 0.1667, 0.8333, 0.5583], ["N", 0.0, 0.0, 0.5583], ["N", 0.1667, 0.3333, 0.5583], ["N", 0.3333, 0.6667, 0.5583], ["N", 0.3333, 0.1667, 0.5583], ["N", 0.5, 0.5, 0.5583], ["N", 0.6667, 0.8333, 0.5583], ["N", 0.5, 0.0, 0.5583], ["N", 0.6667, 0.3333, 0.5583], ["N", 0.8333, 0.6667, 0.5583], ["N", 0.8333, 0.1667, 0.5583], ["Ga", 0.0, 0.5, 0.5143], ["Ga", 0.1667, 0.8333, 0.5143], ["Ga", 0.0, 0.0, 0.5143], ["Ga", 0.1667, 0.3333, 0.5143], ["Ga", 0.3333, 0.6667, 0.5143], ["Ga", 0.3333, 0.1667, 0.5143], ["Ga", 0.5, 0.5, 0.5143], ["Ga", 0.6667, 0.8333, 0.5143], ["Ga", 0.5, 0.0, 0.5143], ["Ga", 0.6667, 0.3333, 0.5143], ["Ga", 0.8333, 0.6667, 0.5143], ["Ga", 0.8333, 0.1667, 0.5143], ["N", 0.1667, 0.6667, 0.4999], ["N", 0.3333, 1.0, 0.4999], ["N", 0.1667, 0.1667, 0.4999], ["N", 0.3333, 0.5, 0.4999], ["N", 0.5, 0.8333, 0.4999], ["N", 0.5, 0.3333, 0.4999], ["N", 0.6667, 0.6667, 0.4999], ["N", 0.8333, 1.0, 0.4999], ["N", 0.6667, 0.1667, 0.4999], ["N", 0.8333, 0.5, 0.4999], ["N", 0.0, 0.8333, 0.4999], ["N", 1.0, 0.3333, 0.4999], ["Ga", 0.1667, 0.6667, 0.4559], ["Ga", 0.3333, 1.0, 0.4559], ["Ga", 0.1667, 0.1667, 0.4559], ["Ga", 0.3333, 0.5, 0.4559], ["Ga", 0.5, 0.8333, 0.4559], ["Ga", 0.5, 0.3333, 0.4559], ["Ga", 0.6667, 0.6667, 0.4559], ["Ga", 0.8333, 1.0, 0.4559], ["Ga", 0.6667, 0.1667, 0.4559], ["Ga", 0.8333, 0.5, 0.4559], ["Ga", 0.0, 0.8333, 0.4559], ["Ga", 1.0, 0.3333, 0.4559], ["N", 0.0, 0.5, 0.4415], ["N", 0.1667, 0.8333, 0.4415], ["N", 0.0, 0.0, 0.4415], ["N", 0.1667, 0.3333, 0.4415], ["N", 0.3333, 0.6667, 0.4415], ["N", 0.3333, 0.1667, 0.4415], ["N", 0.5, 0.5, 0.4415], ["N", 0.6667, 0.8333, 0.4415], ["N", 0.5, 0.0, 0.4415], ["N", 0.6667, 0.3333, 0.4415], ["N", 0.8333, 0.6667, 0.4415], ["N", 0.8333, 0.1667, 0.4415], ["Ga", 0.0, 0.5, 0.3975], ["Ga", 0.1667, 0.8333, 0.3975], ["Ga", 0.0, 0.0, 0.3975], ["Ga", 0.1667, 0.3333, 0.3975], ["Ga", 0.3333, 0.6667, 0.3975], ["Ga", 0.3333, 0.1667, 0.3975], ["Ga", 0.5, 0.5, 0.3975], ["Ga", 0.6667, 0.8333, 0.3975], ["Ga", 0.5, 0.0, 0.3975], ["Ga", 0.6667, 0.3333, 0.3975], ["Ga", 0.8333, 0.6667, 0.3975], ["Ga", 0.8333, 0.1667, 0.3975], ["N", 0.1667, 0.6667, 0.3831], ["N", 0.3333, 1.0, 0.3831], ["N", 0.1667, 0.1667, 0.3831], ["N", 0.3333, 0.5, 0.3831], ["N", 0.5, 0.8333, 0.3831], ["N", 0.5, 0.3333, 0.3831], ["N", 0.6667, 0.6667, 0.3831], ["N", 0.8333, 1.0, 0.3831], ["N", 0.6667, 0.1667, 0.3831], ["N", 0.8333, 0.5, 0.3831], ["N", 0.0, 0.8333, 0.3831], ["N", 1.0, 0.3333, 0.3831], ["H", 0.3333, 1.0, 0.3601], ["H", 0.1667, 0.1667, 0.3601], ["H", 0.3333, 0.5, 0.3601], ["H", 0.5, 0.8333, 0.3601], ["H", 0.6667, 0.6667, 0.3601], ["H", 0.6667, 0.1667, 0.3601], ["H", 0.8333, 0.5, 0.3601], ["H", 0.0, 0.8333, 0.3601], ["H", 1.0, 0.3333, 0.3601], ["Ga", 0.9948, 0.4997, 0.0021], ["Ga", 0.1632, 0.8342, 0.0009], ["Ga", 0.9975, 0.0021, 0.9999], ["Ga", 0.1651, 0.3331, 0.0009], ["Ga", 0.328, 0.6646, 0.9998], ["Ga", 0.3348, 0.1665, 0.9997], ["Ga", 0.4996, 0.5002, 0.0006], ["Ga", 0.6641, 0.8361, 0.9995], ["Ga", 0.495, 0.9976, 0.9992], ["Ga", 0.6656, 0.3347, 0.9993], ["Ga", 0.8305, 0.6681, 0.0009], ["Ga", 0.8315, 0.1685, 0.9985], ["N", 0.1639, 0.6674, 0.0147], ["N", 0.3308, 0.9996, 0.0146], ["N", 0.1674, 0.1664, 0.0143], ["N", 0.3323, 0.5008, 0.0145], ["N", 0.4956, 0.8317, 0.014], ["N", 0.4993, 0.3332, 0.0142], ["N", 0.6638, 0.6694, 0.0147], ["N", 0.8311, 0.0026, 0.0138], ["N", 0.6634, 0.1657, 0.0132], ["N", 0.8284, 0.5007, 0.0152], ["N", 0.998, 0.8358, 0.0148], ["N", 0.9979, 0.3327, 0.0145], ["Ga", 0.1668, 0.6671, 0.0585], ["Ga", 0.3333, 0.0002, 0.0583], ["Ga", 0.167, 0.1664, 0.0582], ["Ga", 0.3335, 0.5004, 0.0583], ["Ga", 0.4995, 0.8331, 0.058], ["Ga", 0.5, 0.3332, 0.0582], ["Ga", 0.6663, 0.6674, 0.0583], ["Ga", 0.833, 0.0005, 0.0579], ["Ga", 0.6662, 0.1664, 0.0576], ["Ga", 0.8321, 0.5001, 0.0587], ["Ga", 0.9998, 0.8339, 0.0584], ["Ga", 0.9995, 0.3326, 0.0584], ["N", 0.0, 0.5, 0.0728], ["N", 0.1667, 0.8333, 0.0728], ["N", 0.0, 0.0, 0.0728], ["N", 0.1667, 0.3333, 0.0728], ["N", 0.3333, 0.6667, 0.0728], ["N", 0.3333, 0.1667, 0.0728], ["N", 0.5, 0.5, 0.0728], ["N", 0.6667, 0.8333, 0.0728], ["N", 0.5, 0.0, 0.0728], ["N", 0.6667, 0.3333, 0.0728], ["N", 0.8333, 0.6667, 0.0728], ["N", 0.8333, 0.1667, 0.0728], ["Ga", 0.0, 0.5, 0.1168], ["Ga", 0.1667, 0.8333, 0.1168], ["Ga", 0.0, 0.0, 0.1168], ["Ga", 0.1667, 0.3333, 0.1168], ["Ga", 0.3333, 0.6667, 0.1168], ["Ga", 0.3333, 0.1667, 0.1168], ["Ga", 0.5, 0.5, 0.1168], ["Ga", 0.6667, 0.8333, 0.1168], ["Ga", 0.5, 0.0, 0.1168], ["Ga", 0.6667, 0.3333, 0.1168], ["Ga", 0.8333, 0.6667, 0.1168], ["Ga", 0.8333, 0.1667, 0.1168], ["N", 0.1667, 0.6667, 0.1312], ["N", 0.3333, 1.0, 0.1312], ["N", 0.1667, 0.1667, 0.1312], ["N", 0.3333, 0.5, 0.1312], ["N", 0.5, 0.8333, 0.1312], ["N", 0.5, 0.3333, 0.1312], ["N", 0.6667, 0.6667, 0.1312], ["N", 0.8333, 1.0, 0.1312], ["N", 0.6667, 0.1667, 0.1312], ["N", 0.8333, 0.5, 0.1312], ["N", 0.0, 0.8333, 0.1312], ["N", 1.0, 0.3333, 0.1312], ["Ga", 0.1667, 0.6667, 0.1753], ["Ga", 0.3333, 1.0, 0.1753], ["Ga", 0.1667, 0.1667, 0.1753], ["Ga", 0.3333, 0.5, 0.1753], ["Ga", 0.5, 0.8333, 0.1753], ["Ga", 0.5, 0.3333, 0.1753], ["Ga", 0.6667, 0.6667, 0.1753], ["Ga", 0.8333, 1.0, 0.1753], ["Ga", 0.6667, 0.1667, 0.1753], ["Ga", 0.8333, 0.5, 0.1753], ["Ga", 0.0, 0.8333, 0.1753], ["Ga", 1.0, 0.3333, 0.1753], ["N", 0.0, 0.5, 0.1897], ["N", 0.1667, 0.8333, 0.1897], ["N", 0.0, 0.0, 0.1897], ["N", 0.1667, 0.3333, 0.1897], ["N", 0.3333, 0.6667, 0.1897], ["N", 0.3333, 0.1667, 0.1897], ["N", 0.5, 0.5, 0.1897], ["N", 0.6667, 0.8333, 0.1897], ["N", 0.5, 0.0, 0.1897], ["N", 0.6667, 0.3333, 0.1897], ["N", 0.8333, 0.6667, 0.1897], ["N", 0.8333, 0.1667, 0.1897], ["Ga", 0.0, 0.5, 0.2337], ["Ga", 0.1667, 0.8333, 0.2337], ["Ga", 0.0, 0.0, 0.2337], ["Ga", 0.1667, 0.3333, 0.2337], ["Ga", 0.3333, 0.6667, 0.2337], ["Ga", 0.3333, 0.1667, 0.2337], ["Ga", 0.5, 0.5, 0.2337], ["Ga", 0.6667, 0.8333, 0.2337], ["Ga", 0.5, 0.0, 0.2337], ["Ga", 0.6667, 0.3333, 0.2337], ["Ga", 0.8333, 0.6667, 0.2337], ["Ga", 0.8333, 0.1667, 0.2337], ["N", 0.1667, 0.6667, 0.2481], ["N", 0.3333, 1.0, 0.2481], ["N", 0.1667, 0.1667, 0.2481], ["N", 0.3333, 0.5, 0.2481], ["N", 0.5, 0.8333, 0.2481], ["N", 0.5, 0.3333, 0.2481], ["N", 0.6667, 0.6667, 0.2481], ["N", 0.8333, 1.0, 0.2481], ["N", 0.6667, 0.1667, 0.2481], ["N", 0.8333, 0.5, 0.2481], ["N", 0.0, 0.8333, 0.2481], ["N", 1.0, 0.3333, 0.2481], ["H", 0.3333, 1.0, 0.271], ["H", 0.1667, 0.1667, 0.271], ["H", 0.3333, 0.5, 0.271], ["H", 0.5, 0.8333, 0.271], ["H", 0.6667, 0.6667, 0.271], ["H", 0.6667, 0.1667, 0.271], ["H", 0.8333, 0.5, 0.271], ["H", 0.0, 0.8333, 0.271], ["H", 1.0, 0.3333, 0.271], ["O", 0.305, 0.6459, 0.9577], ["O", 0.7089, 0.3366, 0.9002], ["Sc", 0.079, 0.0506, 0.8711], ["Hf", 0.1654, 0.6676, 0.6996], ["O", 0.4882, 0.6586, 0.9127], ["O", 0.5225, 0.3594, 0.7798], ["Sc", 0.5304, 0.5959, 0.8153], ["Sc", 0.0307, 0.4961, 0.7624], ["Sc", 0.6328, 0.0368, 0.8104], ["Sc", 0.6819, 0.6701, 0.6976], ["Hf", 0.8468, 0.348, 0.9311], ["O", 0.244, 0.4552, 0.8904], ["Sc", 0.5163, 0.5114, 0.7543], ["O", 0.4589, 0.8682, 0.7866], ["O", 0.5138, 0.9536, 0.8465], ["O", 0.6564, 0.8442, 0.9577], ["O", 0.5059, 0.5029, 0.9589], ["O", 0.9709, 0.8649, 0.8523], ["O", 0.15, 0.8291, 0.9587], ["O", 0.1802, 0.7782, 0.8407], ["O", 0.4607, 0.9692, 0.9586], ["Sc", 0.486, 0.8286, 0.9306], ["O", 0.3548, 0.1666, 0.6714], ["O", 0.6749, 0.6723, 0.7813], ["Hf", 0.5486, 0.3364, 0.9226], ["Hf", 0.0449, 0.3264, 0.8777], ["Sc", 0.3188, 0.485, 0.6978], ["O", 0.0022, 0.0148, 0.9582], ["O", 0.8445, 0.4547, 0.7832], ["O", 0.3704, 0.3425, 0.9109], ["O", 0.6849, 0.0109, 0.7206], ["O", 0.3585, 0.3511, 0.7247], ["O", 0.1825, 0.3311, 0.9599], ["Sc", 0.0167, 0.1532, 0.8014], ["Sc", 0.1793, 0.1739, 0.9356], ["Sc", 0.5165, 0.8371, 0.6993], ["O", 0.5027, 0.4989, 0.6733], ["O", 0.3529, 0.8395, 0.7246], ["O", 0.7938, 0.0181, 0.7884], ["Sc", 0.6733, 0.3416, 0.7584], ["Sc", 0.6772, 0.1676, 0.6952], ["Hf", 0.4475, 0.5241, 0.8754], ["O", 0.3981, 0.5526, 0.7802], ["O", 0.6748, 0.3411, 0.9575], ["O", 0.7176, 0.2098, 0.8378], ["O", 0.8491, 0.2136, 0.8978], ["O", 0.5053, 0.9956, 0.6733], ["O", 0.4409, 0.4084, 0.8391], ["Sc", 0.1375, 0.9186, 0.8182], ["Sc", 0.3613, 0.237, 0.8103], ["O", 0.9884, 0.7001, 0.9047], ["O", 0.2505, 0.0308, 0.7344], ["Sc", 0.4972, 0.327, 0.6963], ["O", 0.6758, 0.8325, 0.6731], ["O", 0.8347, 0.1828, 0.9566], ["O", 0.0387, 0.1577, 0.9048], ["O", 0.8184, 0.6419, 0.673], ["Sc", 0.8447, 0.5011, 0.6988], ["Sc", 0.3305, 0.0054, 0.6966], ["O", 0.6632, 0.4886, 0.7236], ["Sc", 0.4167, 0.0139, 0.7603], ["O", 0.632, 0.1486, 0.7736], ["O", 0.5041, 0.6631, 0.7223], ["O", 0.1813, 0.349, 0.6724], ["Sc", 0.828, 0.0394, 0.9246], ["Sc", 0.8235, 0.8591, 0.7696], ["Sc", 0.1324, 0.6525, 0.9352], ["O", 0.8264, 0.6918, 0.9603], ["O", 0.0111, 0.5267, 0.6721], ["O", 0.9996, 0.0003, 0.6716], ["Sc", 0.9856, 0.8382, 0.9349], ["Sc", 0.6631, 0.6784, 0.9364], ["O", 0.8627, 0.5682, 0.8507], ["O", 0.979, 0.2986, 0.7796], ["O", 0.3444, 0.1583, 0.9574], ["O", 0.4037, 0.6374, 0.8431], ["Sc", 0.0516, 0.6258, 0.8686], ["O", 0.0299, 0.4828, 0.9063], ["O", 0.9787, 0.1181, 0.7341], ["O", 0.3388, 0.6701, 0.674], ["O", 0.1882, 0.6413, 0.7847], ["O", 0.0054, 0.6162, 0.7271], ["O", 0.4684, 0.1357, 0.9033], ["O", 0.8106, 0.8313, 0.7241], ["O", 0.638, 0.9768, 0.9065], ["Sc", 0.3292, 0.4889, 0.9359], ["O", 0.0064, 0.9533, 0.7901], ["O", 0.6763, 0.3341, 0.6725], ["O", 0.6482, 0.6723, 0.8531], ["O", 0.9801, 0.5017, 0.9613], ["O", 0.3305, 0.0397, 0.7957], ["Hf", 0.8156, 0.6981, 0.8736], ["O", 0.1609, 0.0026, 0.9109], ["Sc", 0.354, 0.7786, 0.8278], ["Sc", 0.1884, 0.1673, 0.7416], ["Hf", 0.8659, 0.007, 0.698], ["O", 0.8278, 0.8369, 0.909], ["O", 0.2041, 0.5413, 0.7278], ["Sc", 0.3511, 0.6836, 0.7603], ["O", 0.211, 0.2287, 0.7838], ["O", 0.2238, 0.0965, 0.8413], ["O", 0.517, 0.1721, 0.7212], ["O", 0.0211, 0.4477, 0.8466], ["O", 0.8263, 0.1446, 0.6719], ["O", 0.6391, 0.5359, 0.9022], ["O", 0.3012, 0.8092, 0.9114], ["Hf", 0.3253, 0.9885, 0.9293], ["Sc", 0.8441, 0.4053, 0.8263], ["O", 0.8116, 0.3191, 0.7266], ["Sc", 0.6303, 0.1212, 0.8791], ["Sc", 0.822, 0.1621, 0.754], ["O", 0.0277, 0.1849, 0.8457], ["O", 0.1899, 0.8331, 0.6733]]}, "definitions": "The barrier for holes is the channel's valence edge less the insulator's, and that for electrons is the insulator's conduction edge less the channel's. By our own rule, the glass's valence edge passes over one filled level for every 20 anions, which in oxides usually puts it 0.2 to 0.7 eV under the highest, and with nitrogen can put it further. Its conduction edge passes over up to as many empty levels that are spread over fewer than ten atoms.", "run_times": ["r²SCAN and HSE06 on the channel's crystal (4 atoms): 11 s on 16 vCPUs (Intel Xeon).", "melt, quench and vibrations of the glass with PET-MAD, 6 runs (104 atoms): 899 to 1,171 s each on 4 vCPUs (Intel Xeon).", "r²SCAN relaxation of the glass in the DFT code, 6 runs (104 atoms): 169 to 584 s each on 16 vCPUs (AMD EPYC, Intel Xeon).", "levels of the glass in the DFT code, once with HSE06 and twice with dielectric-dependent PBE0, 6 runs (104 atoms): 291 to 599 s each on 16 vCPUs (AMD EPYC, Intel Xeon).", "melt and quench of the insulator on the channel with PET-MAD, 10 runs (281 atoms): 545 to 2,305 s each on 16 vCPUs (AMD EPYC, Intel Xeon).", "r²SCAN relaxation of the stack in the DFT code, 10 runs (371 atoms): 350 to 603 s each on 16 vCPUs (AMD EPYC, Intel Xeon)."]}